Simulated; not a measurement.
{"formula": "SrCu3P2", "space_group": "C2/m", "property": "electric field gradients and quadrupole couplings", "method": {"name": "r²SCAN", "program": "dft", "known_error": "In our tests on 74 crystals, 83 quadrupole couplings of various elements lay typically 10% from the measured ones, and within 25% four times in five, though small ones can be far off."}, "notes": ["The gradients are for atoms at rest. Vzz is the tensor's principal value of largest size. A coupling is the size of eQVzz/h, for the isotope's tabulated quadrupole moment Q (Stone, IAEA, INDC(NDS)-0833, 2021). A site's number counts its element's sites in the structure's order."], "caution": "Some of these results are doubtful; see the notes after them.", "structure": {"cell": {"a": 14.86, "b": 3.945, "c": 7.193, "beta": 113.83}, "sites": [["Sr", "4i", 0.1497, 0, 0.0665], ["Cu", "4i", 0.044, 0, 0.3778], ["Cu", "4i", 0.3127, 0, 0.5569], ["Cu", "4i", 0.4085, 0, 0.3413], ["P", "4i", 0.1879, 0, 0.6744], ["P", "4i", 0.4791, 0, 0.8102]], "relaxed_in": "r²SCAN", "starting_structure": "a calculated one from the Alexandria database"}, "values": {"sites": {"Sr": {"Vzz_1e21_V_per_m2": -1.57, "asymmetry": 0.47, "isotope": "87Sr", "quadrupole_coupling_size_MHz": 11.6, "highest_NQR_line_MHz": 1.9}, "Cu1": {"Vzz_1e21_V_per_m2": 2.14, "asymmetry": 0.05, "Vzz_axis": "at 66° to its shortest bond (to P)", "isotope": "63Cu", "quadrupole_coupling_size_MHz": 11.4, "highest_NQR_line_MHz": 5.7}, "Cu2": {"Vzz_1e21_V_per_m2": -1.95, "asymmetry": 0.12, "Vzz_axis": "towards a neighbouring P", "isotope": "63Cu", "quadrupole_coupling_size_MHz": 10.4, "highest_NQR_line_MHz": 5.19}, "Cu3": {"Vzz_1e21_V_per_m2": 3.58, "asymmetry": 0.05, "Vzz_axis": "at 81° to its shortest bond (to P)", "isotope": "63Cu", "quadrupole_coupling_size_MHz": 19.1, "highest_NQR_line_MHz": 9.53}, "P1": {"Vzz_1e21_V_per_m2": -1.53, "asymmetry": 0.71}, "P2": {"Vzz_1e21_V_per_m2": 9.22, "asymmetry": 0.06}}}, "ground_state": {"method": "r²SCAN", "program": "dft", "energy_above_hull_meV_per_atom": 0, "magnetic_order": "none"}, "notes_on_the_results": {"notes": ["By Löwdin's projections, Cu1's d orbitals hold 9.74 electrons, and dxy + dx²−y² − (dxz + dyz)/2 − dz² is −0.07, with z along the axis of Vzz; Cu2's d orbitals hold 9.75 electrons, and dxy + dx²−y² − (dxz + dyz)/2 − dz² is +0.04, with z along the axis of Vzz; Cu3's d orbitals hold 9.74 electrons, and dxy + dx²−y² − (dxz + dyz)/2 − dz² is −0.03, with z along the axis of Vzz. These counts move charge from anions to cations, so they compare only between sites with like neighbours, and to about 0.03 electron. A positive imbalance makes Vzz more positive, but uneven p orbitals, which aren't counted, often outweigh it.", "At Sr, P1 and P2, a coarser mesh of k-points may change the gradient by up to a quarter, or by 0.04 × 10²¹ V/m² where it is small."]}, "run_times": {"this_property": ["r²SCAN single point with electric field gradients, 2 runs (12 atoms): 9 s (525 k-points) and 30 s (1,024 k-points) on 16 vCPUs (AMD EPYC).", "r²SCAN single point (12 atoms, 525 k-points): 24 s on 16 vCPUs (AMD EPYC).", "Together these used 17 vCPU-minutes."]}}